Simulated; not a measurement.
{"formula": "AlSiPo", "space_group": "R-3m", "property": "refractive index and optical absorption", "method": {"name": "r²SCAN with spin–orbit coupling, by independent particles, with the shift that would give HSE06's gap without the coupling, and without excitons, local fields or phonons", "program": "dft", "known_error": "In our tests it missed 15 measured gaps of compounds of Tl, Pb or Bi by 0.4 eV on average, mostly too low, and eight refractive indices were 4% too high."}, "notes": ["Each transition is smeared by 0.1 eV, which limits how well an onset is placed.", "Local fields would lower the index and the absorption most for light polarised perpendicular to its layers. In our tests on four layered semiconductors, that index less the one within the layers was 0.2 to 0.6 too high, so a large birefringence may be half the real one, and a small one many times too small or of the wrong sign.", "The remaining notes are on the crystal's structure and ground state.", "Nearly all the compounds of Po from which the hull is built are copies of like elements' compounds, so a missing competing phase is likelier than usual.", "The ground state's two gaps alone don't show whether spin–orbit coupling has inverted the bands.", "Without spin–orbit coupling, the gap in r²SCAN+rVV10 of a compound of Pb, Bi or Po can be far wider than the real one, as it is in PbTe and Bi₂Te₃.", "With spin–orbit coupling a gap in r²SCAN+rVV10 is usually too narrow, unless the bands are inverted, so it needn't be nearer the real one than the gap without."], "caution": "Some of these results are doubtful; see the notes after them.", "structure": {"cell": {"a": 4.064, "c": 35.884}, "sites": [["Al", "6c", 0, 0, 0.2443], ["Si", "6c", 0, 0, 0.1766], ["Po", "6c", 0, 0, 0.3835]], "relaxed_in": "r²SCAN+rVV10", "starting_structure": "a guess, made by putting other elements into another crystal's structure, with its cell estimated from like compounds, by learned potentials and a fit to DFT's volumes"}, "values": {"refractive_index_at_long_wavelengths": 3.14, "electronic_permittivity": 9.87, "refractive_index_at_589_nm": 3.78, "refractive_index_at_589_nm_by_polarisation": {"across c": 3.89, "along c": 3.54}, "birefringence_at_long_wavelengths": 0.231, "birefringence_at_589_nm": 0.343, "abbe_number": null, "onset_of_direct_absorption_at_1_per_μm_eV": 1.87, "onset_above_band_gap_eV": 0.82, "onset_of_direct_absorption_at_10_per_μm_eV": 2.52, "direct_absorption_at_589_nm_per_μm": 3.0, "efficiency_of_an_ideal_solar_cell_0.5_μm_thick_by_direct_absorption_percent": 13.5}, "ground_state": {"method": "r²SCAN+rVV10", "program": "dft", "energy_above_hull_meV_per_atom": 34, "magnetic_order": "none"}, "notes_on_the_results": {"notes": ["Every transition is moved up by 0.30 eV, which without the coupling would make the least direct gap 1.39 eV, as in HSE06. The coupling narrows r²SCAN's least direct gap by 0.29 eV, to 0.79 eV, which the shift makes 1.10 eV. It narrows r²SCAN's band gap by 0.28 eV, and the same change turns the 1.33 eV in HSE06 into 1.04 eV.", "Direct absorption that is under 1 per μm, but can still matter in a thick piece, begins at the least direct gap of 1.10 eV. The absorption at 589 nm is rough: near that height above the edge, a sum on this k-mesh without the coupling is up to 20% off the converged absorption. The absorption that is given below without the coupling is the converged one.", "Some polarisation reaches 1 per μm at 1.82 eV, and at 1.91 eV all of them do, a spread of 0.09 eV. By axis, it is first reached at 1.91 eV across c and 1.82 eV along c.", "Up to 8 eV, the mean ε₂, smoothed by 0.1 eV, has a peak of 23 at 4.5 eV.", "Light of 589 nm lies above the direct gap, so the index there is the real part of a complex one, which we haven't tested and which can change fast with the wavelength. The mean index rises by 0.5043 from 656 to 486 nm, for an Abbe number of 5.5, which doesn't count, since the crystal absorbs at or near those wavelengths.", "Sunlight (AM1.5G) offers 46.0 mA/cm² above the band gap of 1.04 eV, of which a film 500 nm thick on a mirror, with no reflection at its front, absorbs 20.1 by direct transitions. With only the radiative loss of a perfect absorber with that gap, a film's efficiency would be 13.5%.", "Without the coupling, by the same functional and shift, absorption would reach 1 per μm at 2.23 eV, which is 0.90 eV above its band gap of 1.33 eV; the spread between polarisations would be 0.25 eV; at 589 nm the absorption would be 0.78 per μm and the index 3.56; a film's efficiency would be 11.8%."]}, "run_times": {"this_property": ["r²SCAN single point, 2 runs (6 atoms): 5 s (64 k-points) and 15 s (338 k-points) on 4 vCPUs (Intel Xeon).", "r²SCAN single point with band energies, 2 runs (6 atoms, 64 k-points): 12 s (bands at 24 k-points) and 16 s (bands at 49 k-points) on 4 vCPUs (Intel Xeon).", "HSE06 single point with band energies (6 atoms, 100 k-points, bands at 3 k-points): 16 s on 16 vCPUs (Intel Xeon).", "r²SCAN+SOC single point with band energies (6 atoms, 64 k-points, with a search for the band edges over many further k-points): 64 s on 16 vCPUs (Intel Xeon).", "r²SCAN+SOC single point with independent-particle optics (6 atoms, 169 k-points, 10,816-point k-mesh for the optics, 62 empty bands): 29 min on 16 vCPUs (Intel Xeon).", "r²SCAN single point with independent-particle optics (6 atoms, 169 k-points, 10,816-point k-mesh for the optics, 31 empty bands): 1.8 min on 16 vCPUs (Intel Xeon).", "r²SCAN single point with independent-particle optics (6 atoms, 98 k-points, 31 empty bands, k·p interpolation between the k-points): 4.3 min on 4 vCPUs (Intel Xeon).", "Together these used 8.9 vCPU-hours."]}}